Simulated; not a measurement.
{"property": "adsorption energy beyond DFT", "adsorbate": "EtOH", "adsorbate_name": "ethanol", "adsorbate_formula": "C2H6O", "surface": "TiN(111), with a full layer of O in the places of the next N", "series": ["Adsorption of water and the alcohols, ROH, on TiN(111), with a full layer of O in the places of the next N, changing the group R", "Adsorption of ethyl compounds, EtX, on TiN(111), with a full layer of O in the places of the next N, changing the head group X", "Adsorption of EtOH on TiN(111), changing how the surface is ended"], "definition": "The energy of the slab with one adsorbate, less those of the relaxed clean slab and the free adsorbate, so that a negative one means binding. It has no zero-point, thermal or spin–orbit term.", "slab": "The slab was cut from the bulk crystal, with 7 atomic layers, of which 4 are Ti. The lowest 3 are held at the bulk's places. A held layer of O covers its back. Its cell has 48 Ti, 36 N and 24 O, and one adsorbate on one side, which is 1.08 per nm².", "structures": "A value beyond DFT is from single points on r²SCAN+rVV10's lattice and structures, and not at its own minimum. The structure with the adsorbate is the lowest found in which it stays whole, from poses that learned potentials proposed. Its O is bonded to 1 Ti of the surface.", "methods": {"RPA": "Exact exchange and the RPA's correlation on PBEsol's orbitals, with PAW, cutoffs of 570 eV for the orbitals and 200 eV for the response, and the DFT code's own corrections for that cutoff and for the mesh. It takes the whole slab, without spin, in a cell 26 Å high, with a shifted 2×2 mesh, and the free adsorbate in a box. The slab has Fermi–Dirac smearing of 0.1 eV.", "the functionals": "Plane-wave PAW DFT, with a dipole correction and Gaussian smearing of 0.2 eV, extrapolated to none. r²SCAN+rVV10 relaxed the slabs at a cutoff of 570 eV with a shifted 2×2 mesh, and their energies are single points with a shifted 3×3 mesh. rev-vdW-DF2 and vdW-DF2 each relaxed the lowest structure and its references again, with no search of its own (so a looser form may be lower in it) and with the slab scaled to its own lattice, at 510 eV (570 for vdW-DF2). The free adsorbate is in a box, at Γ with 0.01 eV of smearing, relaxed from a conformer that the learned potential OrbMol chose. The DFT code's cutoffs are the middle of a smooth edge, and its single points have its search for lower electronic states. The slab's runs have no spin."}, "known_errors": {"beyond DFT": "This sort of face and adsorbate is unchecked against measurements. In tests of convergence alone, a finer mesh or a higher response cutoff moved the RPA by 0.01 eV (1%) on average.", "the functionals": "This sort of face wasn't checked against measurements. On others r²SCAN+rVV10 mostly bound small adsorbates too strongly, with mean errors of 23% for atoms, radicals and CO on bare metals, 31% for other molecules there and 41% on bare conducting compounds. Against the RPA on its own structures, on Cu, Ru, Mo and TiN, r²SCAN+rVV10 bound molecules more strongly by 0.42 eV on average (44%, in 38 cases), and atoms and radicals by 0.45 eV (12%, in 17). rev-vdW-DF2 did so by 21% and 13%. In 70 random cases, two searches that were at least as thorough as this one differed by over 0.05 eV in five (by up to 1.2 eV, or about 50%), and in a sixth only one of them found a minimum with the molecule whole. So a lower structure is missed in a few per cent or more. In 25 cases, 1.3 to 2 times the area moved the energy by 0.02 eV on average (1%), and 0.19 at most. On ten metallic faces two more held layers moved CO's and O's energies by 0.06 eV on average (2%), and by 0.13 at most."}, "notes": ["The full, ordered layer is an idealised ending."], "doubts": ["Some of these results are doubtful; see the notes after them."], "adsorption_energy_eV": {"RPA": -0.39, "r²SCAN+rVV10": -0.54, "rev-vdW-DF2": -0.42, "vdW-DF2": -1.06}, "agreement": "All the methods agree on the sign.", "structure": {"about": "In Å, from the slab's nearest atom, with z along the outward normal.", "cell_ang": [[10.347, 0.0, 0.0], [-5.174, 8.961, 0.0], [0.0, 0.0, 30.0]], "adsorbate": ["C -1.05 1.69 3.51", "C 0.23 1.04 3.03", "O -0.03 -0.10 2.18", "H -1.65 1.00 4.09", "H -1.64 2.06 2.67", "H -0.80 2.54 4.15", "H 0.83 1.72 2.43", "H 0.84 0.68 3.87", "H -0.81 -0.58 2.48"], "nearest_atoms_of_the_slab": ["Ti 0.00 0.00 0.00", "O -0.92 -1.56 0.36", "O -0.89 1.57 0.34", "O 1.80 0.03 0.35", "O 1.72 3.01 0.31", "O -3.45 3.01 0.31", "O -3.45 0.01 0.31", "O -0.87 4.50 0.31", "Ti 0.02 3.02 -0.71", "Ti -2.61 1.51 -0.70", "Ti 2.60 1.54 -0.70", "Ti -2.61 -1.47 -0.70", "O 1.72 -2.98 0.31"]}, "notes_on_the_results": {"doubts": ["In vdW-DF2 the adsorbate moved the slab otherwise than in r²SCAN+rVV10, by up to 0.9 Å."]}, "run_times": ["the RPA on PBEsol's orbitals, in the DFT code, 2 runs (108 to 117 atoms): 184 to 192 s each on one H200.", "the RPA on PBEsol's orbitals, for the free adsorbate, in the DFT code (9 atoms): 27 s on one H100."]}